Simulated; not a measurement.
{"formula": "Fe3ZnB2", "space_group": "C2/m", "property": "electric field gradients and quadrupole couplings", "method": {"name": "r²SCAN", "program": "dft", "known_error": "In our tests on 74 crystals, none a known magnet or with a U, 83 quadrupole couplings lay typically 10% from the measured ones, but small ones can be far off, and in four salts with nearly degenerate d orbitals Fe's Mössbauer splittings were mostly 1.6 to 3 times too large."}, "notes": ["The gradients are for atoms at rest. Vzz is the tensor's principal value of largest size. A coupling is the size of eQVzz/h, for the isotope's tabulated quadrupole moment Q (Stone, IAEA, INDC(NDS)-0833, 2021). A site's number counts its element's sites in the structure's order.", "The gradients are those of the magnetic state, whose order, uneven filling of the orbitals or slight distortion can give a site a gradient or an asymmetry that the structure's symmetry forbids. Where it makes a site's atoms differ, the largest is given. An NQR line leaves out the hyperfine field of that order, which would split it.", "The remaining notes are on the crystal's structure and ground state.", "r²SCAN puts the magnetic metals Cr, Fe and Co too low in energy beside many of their compounds, so one that has been made can seem unstable, most of all where that element is among its competing phases.", "r²SCAN can give a metal moments that are too large, or that the real one lacks, and can choose the wrong order."], "caution": "Some of these results are doubtful; see the notes after them.", "structure": {"cell": {"a": 9.524, "b": 2.901, "c": 8.493, "beta": 99.87}, "sites": [["Fe", "4i", 0.0081, 0, 0.2867], ["Fe", "4i", 0.1412, 0, 0.0089], ["Fe", "4i", 0.2826, 0, 0.751], ["Zn", "4i", 0.3623, 0, 0.4707], ["B", "4i", 0.3501, 0, 0.1862], ["B", "4i", 0.4879, 0, 0.8926]], "relaxed_in": "r²SCAN", "starting_structure": "a calculated one, made by putting other elements into a structure from the Materials Project or the Crystallography Open Database and relaxing it with the learned potential PET-OMat"}, "values": {"sites": {"Fe1": {"Vzz_1e21_V_per_m2": 3.77, "asymmetry": 0.16}, "Fe2": {"Vzz_1e21_V_per_m2": -1.69, "asymmetry": 0.23}, "Fe3": {"Vzz_1e21_V_per_m2": 3.19, "asymmetry": 0.86}, "Zn": {"Vzz_1e21_V_per_m2": -3.7, "asymmetry": 0.14, "isotope": "67Zn", "quadrupole_coupling_size_MHz": 10.9, "highest_NQR_line_MHz": 3.26}, "B1": {"Vzz_1e21_V_per_m2": 0.56, "asymmetry": 0.61, "Vzz_axis": "at 78° to its shortest bond (to B)", "isotope": "11B", "quadrupole_coupling_size_MHz": 0.548, "highest_NQR_line_MHz": 0.291}, "B2": {"Vzz_1e21_V_per_m2": 0.31, "asymmetry": 0.77, "Vzz_axis": "along b", "isotope": "11B", "quadrupole_coupling_size_MHz": 0.309, "highest_NQR_line_MHz": 0.169}}}, "ground_state": {"method": "r²SCAN", "program": "dft", "energy_above_hull_meV_per_atom": 42, "magnetic_order": "antiferromagnetic", "kind_of_order_is_decided_in_this_method": false}, "notes_on_the_results": {"notes": ["By Löwdin's projections, B1's p orbital along the axis of Vzz holds 1.01 electrons, and the two across it 0.98 each on average; B2's p orbital along the axis of Vzz holds 0.95 electrons, and the two across it 0.96 each on average. These counts move charge from anions to cations, so they compare only between sites with like neighbours, and to about 0.03 electron. In our tests an imbalance of under 0.2 electron followed the gradient poorly.", "At Fe1, Fe2, Fe3 and Zn, a coarser mesh of k-points may change the gradient by up to a quarter, or by 0.04 × 10²¹ V/m² where it is small.", "Where the asymmetry is near 1, Vzz's sign and axis say little.", "The remaining notes are on the crystal's structure and ground state.", "The magnetic order is undecided, since the lowest states are too close to rank with confidence."]}, "run_times": {"this_property": ["r²SCAN single point with electric field gradients, 2 runs (24 atoms, spin-polarised): 2.7 min (441 k-points) and 5.5 min (900 k-points) on 16 vCPUs (AMD EPYC).", "r²SCAN single point (24 atoms, 432 k-points, spin-polarised): 3.4 min on 16 vCPUs (AMD EPYC).", "Together these used 3.1 vCPU-hours."]}}